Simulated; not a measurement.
{"film": "amorphous In–Ga oxide (In:Ga = 2:1)", "defect": "an oxygen vacancy", "method": "Plane-wave PAW DFT in VASP 6.6.1, with the potentials In_d, Ga_d_GW, Zn, O and H, at 450 eV, in a periodic amorphous cell of about 72 metal atoms, made self-consistent at the one k-point (¼, ¼, ¼). Each run begins with a rough one in PBEsol, which in a charged cell gives a BRMIX warning, as it starts from neutral atoms. Every run is a single point at a structure that r²SCAN relaxed in our DFT code, in a cell that a learned potential had quenched. A defect's structure is a minimum from a search about one site. It needn't be the lowest there, nor its charge the stable one. The cell has one defect for about 100 O, and a uniform background cancels any charge. Its O are matched to the perfect film's by the least movement, which also names any vacant site, and a distance from the defect is from the nearest of that site and its H. The O K edge is the absorption of X-rays by one O's 1s electron, in the dipole approximation, as the mean of three polarisations. The cell is made self-consistent, without spin, with a whole 1s electron or half of one taken from that O and from the cell, in the meta-GGA r²SCAN or LAK. With that density held, the empty levels are found at four special k-points. A line's energy is its level, plus the cost in total energy of the whole hole in the same functional, plus one constant for each method, which puts crystalline ZnO's highest peak at 537.6 eV, the median of seven published spectra, which span 1.1 eV. Lines are Gaussians, 1 eV wide at half height, and there are no vibrations or excitations of a second electron. Everything is for 528 to 548 eV. The edge is where the cross-section first reaches 0.25 Mb, the mean energy is weighted by it, and a peak is a maximum that stands out by 3% of the highest. An initial-state shift is the depth of r²SCAN's 1s level with no hole, less the mean in the perfect cell. For that, the levels of the half of the atoms that lie furthest from the defect are aligned with the perfect cell's. The O is the hydroxyl's, or at a vacancy the one within 4 Å whose level the vacancy changes most, up or down. It's compared with the O at the same site of the perfect film. A film's spectrum would be the mean over all its O. In, Ga and Zn count as bonded to O within 2.65, 2.35 and 2.5 Å, and to H within 2.45, 2.2 and 2.25, and H to O within 1.3.", "film's_making": "The film is modelled by 8 cubic, periodic and stoichiometric cells of 180 atoms, with no surface and no hydrogen of their own. A learned potential cooled each from a melt, at 10 K/ps from 1,900 to 700 K, at no pressure. r²SCAN relaxed the cells to zero pressure, though a cube keeps a shear stress of about 1 GPa, and aged them: it put a vacancy (neutral, and +2) or a proton at each O, or a hydride beside each metal atom, relaxed, undid that and relaxed again, and kept any form that was over 0.04 eV lower with no O–O or metal–metal bond. A wider search can still find lower ones. A sputtered or ALD film isn't made so, and its structure may differ.", "known_errors": "At three sites in r²SCAN with a whole hole, a 3×3×3 mesh in place of the four k-points changed the cross-section by 1% on average, and moved the edge and peaks by at most 0.1 eV, though a faint peak can come or go. No larger cell was tried, and no second code has repeated a spectrum.", "lab_check": "Six measured peaks of crystalline β-Ga₂O₃, In₂O₃ and Mg(OH)₂ were compared with our nearest ones. On the scale that we had fixed beforehand, from the highest peaks of ZnO and MgO, r²SCAN's with a whole hole were 1.0 eV off on average, or 30% of the peaks' spacing, which misses our bar of 15%. That matched different peaks of MgO, so after seeing the spectra we set the scale here on ZnO alone. On it the miss is 0.5 eV (15%) with a whole hole in either functional, which is no fresh test. Half a hole does as well on the oxides, but gives no separate first peak in the hydroxide. The heights weren't checked, and we found no measured spectrum of a film like these or of a defect.", "series": "O K edges: oxygen vacancies in amorphous In–Ga oxide (In:Ga = 2:1)", "cell": {"name": "cell 8, site 99", "atoms_with_no_defect": "In48 Ga24 O108", "side_Å": 13.11, "film's_density_g/cm³": 6.44}, "charge": "0", "metals_about_the_vacant_site_in_the_perfect_film": "In2Ga2", "atoms_within_4_Å_of_the_defect_or_described_below,_by_their_numbers_in_this_cell,_xyz_in_Å": "the vacant site: 0.00 0.00 0.00; In 27: -0.85 -1.13 -0.93; Ga 62: 1.00 -0.96 1.00; In 16: -0.67 1.81 0.87; O 120: 0.43 -0.15 -2.51; O 127: 0.20 2.37 -0.92; Ga 60: 1.48 1.36 -2.03; O 94: 2.61 1.06 -0.60; O 173: 0.07 -2.44 1.65; O 140: 2.61 -1.50 0.27; O 78: 1.26 -0.43 2.83; O 176: 1.22 2.27 1.80; O 111: 0.35 -2.93 -1.25; O 86: -2.73 1.68 0.42; O 174: -1.12 1.32 2.97; O 122: -2.57 -0.98 -2.07; O 119: -2.27 -2.68 -0.03; Ga 48: 2.64 2.41 0.63; In 2: -3.49 0.78 -1.44; Ga 51: 0.84 1.53 3.53", "about_this_form": ["The film doesn't go back once this defect is undone, so its changes include a lasting rearrangement."], "O": "atom 119", "is": "the most changed O within 4 Å", "neighbours_(and_how_many_O_each_metal_has)": "Ga at 1.89 Å (6 O), In at 2.23 Å (6 O), In at 2.26 Å (6 O), In at 2.28 Å (4 O)", "from_the_defect_Å": 3.51, "in_the_perfect_film": "Ga at 1.87 Å (5 O), In at 2.17 Å (6 O), In at 2.28 Å (6 O), In at 2.41 Å (6 O)", "moved_from_there_Å": 0.25, "initial-state_shift_in_r²SCAN_eV": -0.31, "of_which_the_change_from_the_perfect_film_eV": -0.46, "absorption_in_the_perfect_film": {"cross-section_in_Mb_at_every_0.5_eV_from_528_eV": {"r²SCAN, whole hole": "0.00 0.00 0.00 0.00 0.00 0.01 0.03 0.08 0.17 0.34 0.59 0.98 1.49 1.54 1.08 0.84 0.74 0.55 0.47 0.49 0.53 0.60 0.67 0.69 0.69 0.63 0.52 0.40 0.35 0.32 0.32 0.33 0.33 0.32 0.31 0.32 0.33 0.34 0.34 0.33 0.30", "r²SCAN, half a hole": "0.00 0.00 0.00 0.00 0.01 0.03 0.06 0.11 0.21 0.34 0.51 0.81 1.20 1.51 1.46 1.22 0.95 0.71 0.64 0.64 0.68 0.72 0.76 0.86 0.94 0.85 0.65 0.52 0.45 0.42 0.40 0.40 0.38 0.37 0.38 0.38 0.38 0.39 0.38 0.34 0.34", "LAK, whole hole": "0.00 0.00 0.00 0.00 0.00 0.01 0.03 0.08 0.18 0.35 0.60 1.00 1.49 1.50 1.04 0.83 0.72 0.53 0.44 0.46 0.49 0.55 0.63 0.67 0.69 0.64 0.52 0.40 0.34 0.31 0.31 0.33 0.33 0.32 0.31 0.31 0.32 0.33 0.33 0.32 0.29"}, "peaks_in_eV_(and_Mb)": {"r²SCAN, whole hole": "534.3 (1.61), 539.7 (0.70)", "r²SCAN, half a hole": "534.7 (1.54), 540.0 (0.94)", "LAK, whole hole": "534.2 (1.58), 539.9 (0.69)"}, "edge_eV": {"r²SCAN, whole hole": 532.26, "r²SCAN, half a hole": 532.15, "LAK, whole hole": 532.24}, "mean_energy_eV": {"r²SCAN, whole hole": 538.29, "r²SCAN, half a hole": 538.51, "LAK, whole hole": 538.27}}, "absorption_with_the_defect": {"cross-section_in_Mb_at_every_0.5_eV_from_528_eV": {"r²SCAN, whole hole": "0.00 0.00 0.00 0.00 0.01 0.03 0.08 0.19 0.30 0.37 0.54 1.03 1.31 0.98 0.72 0.63 0.64 0.67 0.67 0.69 0.70 0.66 0.70 0.81 0.78 0.66 0.53 0.47 0.43 0.39 0.37 0.35 0.33 0.34 0.35 0.33 0.31 0.30 0.28 0.26 0.26", "r²SCAN, half a hole": "0.00 0.00 0.00 0.01 0.03 0.07 0.16 0.28 0.32 0.32 0.49 0.89 1.23 1.18 0.88 0.73 0.74 0.74 0.76 0.84 0.80 0.80 0.91 1.00 1.00 0.84 0.69 0.61 0.54 0.51 0.47 0.43 0.42 0.42 0.41 0.39 0.38 0.36 0.31 0.29 0.29", "LAK, whole hole": "0.00 0.00 0.00 0.00 0.01 0.03 0.08 0.19 0.30 0.38 0.56 1.02 1.25 0.93 0.71 0.62 0.61 0.65 0.64 0.65 0.67 0.62 0.66 0.78 0.77 0.65 0.53 0.46 0.43 0.39 0.38 0.36 0.33 0.33 0.33 0.32 0.30 0.29 0.28 0.26 0.25"}, "peaks_in_eV_(and_Mb)": {"r²SCAN, whole hole": "533.9 (1.32), 537.8 (0.71), 539.6 (0.82)", "r²SCAN, half a hole": "534.2 (1.27), 537.6 (0.84), 539.8 (1.01)", "LAK, whole hole": "533.9 (1.26), 537.8 (0.67), 539.7 (0.80)"}, "edge_eV": {"r²SCAN, whole hole": 531.77, "r²SCAN, half a hole": 531.36, "LAK, whole hole": 531.74}, "mean_energy_eV": {"r²SCAN, whole hole": 538.42, "r²SCAN, half a hole": 538.62, "LAK, whole hole": 538.41}}, "change_from_the_perfect_film_eV": {"edge": {"r²SCAN, whole hole": -0.48, "r²SCAN, half a hole": -0.79, "LAK, whole hole": -0.5}, "mean energy": {"r²SCAN, whole hole": 0.13, "r²SCAN, half a hole": 0.11, "LAK, whole hole": 0.14}}, "run_times": ["r²SCAN ground state, with core levels and field gradients, in VASP, 2 runs (179 to 180 atoms): 568 to 670 s each on 16 vCPUs (Intel Xeon).", "r²SCAN single point with a core hole, and its absorption at that density, in VASP, 2 runs (179 to 180 atoms): 3,452 to 3,473 s each on 16 vCPUs (AMD EPYC, Intel Xeon).", "r²SCAN single point with half a core hole, and its absorption at that density, in VASP, 2 runs (179 to 180 atoms): 1,803 to 3,076 s each on 16 vCPUs (Intel Xeon).", "LAK single point with a core hole, and its absorption at that density, in VASP, 2 runs (179 to 180 atoms): 1,717 to 3,350 s each on 16 vCPUs (AMD EPYC, Intel Xeon).", "LAK ground state, with core levels and field gradients, in VASP, 2 runs (179 to 180 atoms): 707 to 780 s each on 16 vCPUs (Intel Xeon)."]}